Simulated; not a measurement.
{"formula": "CuAlCr4Se8", "space_group": "F-43m", "property": "electric field gradients and quadrupole couplings", "method": {"name": "r²SCAN", "program": "dft", "known_error": "In our tests on 74 crystals, none a known magnet or with a U, 83 quadrupole couplings lay typically 10% from the measured ones, but small ones can be far off, and in four salts with nearly degenerate d orbitals Fe's Mössbauer splittings were mostly 1.6 to 3 times too large."}, "notes": ["The gradients are for atoms at rest. Vzz is the tensor's principal value of largest size. A coupling is the size of eQVzz/h, for the isotope's tabulated quadrupole moment Q (Stone, IAEA, INDC(NDS)-0833, 2021). A site's number counts its element's sites in the structure's order.", "The gradients are those of the magnetic state, whose order, uneven filling of the orbitals or slight distortion can give a site a gradient or an asymmetry that the structure's symmetry forbids. Where it makes a site's atoms differ, the largest is given. An NQR line leaves out the hyperfine field of that order, which would split it.", "The remaining notes are on the crystal's structure and ground state.", "r²SCAN can choose the wrong magnetic order, or give one to a crystal that really has none."], "caution": "The crystal's structure or ground state is in some doubt; see the notes after the results.", "structure": {"cell": {"a": 10.488}, "sites": [["Cu", "4a", 0, 0, 0], ["Al", "4c", 0.25, 0.25, 0.25], ["Cr", "16e", 0.6287, 0.6287, 0.6287], ["Se", "16e", 0.3827, 0.3827, 0.3827], ["Se", "16e", 0.8671, 0.8671, 0.8671]], "relaxed_in": "r²SCAN", "starting_structure": "a calculated one from the Materials Project"}, "values": {"sites": {"Cu": {"Vzz_1e21_V_per_m2": 0.0}, "Al": {"Vzz_1e21_V_per_m2": 0.0}, "Cr": {"Vzz_1e21_V_per_m2": -0.84, "asymmetry": 0.0, "Vzz_axis": "along ⟨111⟩", "isotope": "53Cr", "quadrupole_coupling_size_MHz": 3.06, "highest_NQR_line_MHz": 1.53}, "Se1": {"Vzz_1e21_V_per_m2": 12.1, "asymmetry": 0.0}, "Se2": {"Vzz_1e21_V_per_m2": 2.84, "asymmetry": 0.0}}}, "ground_state": {"method": "r²SCAN", "program": "dft", "energy_above_hull_meV_per_atom": 0, "magnetic_order": "ferromagnetic"}, "notes_on_the_results": {"notes": ["Among the atoms of Cr, Vzz lies along 4 different directions.", "By Löwdin's projections, Cr's d orbitals hold 4.72 electrons, and dxy + dx²−y² − (dxz + dyz)/2 − dz² is −0.03, with z along the axis of Vzz. These counts move charge from anions to cations, so they compare only between sites with like neighbours, and to about 0.03 electron. A positive imbalance makes Vzz more positive, but uneven p orbitals, which aren't counted, often outweigh it.", "The remaining notes are on the crystal's structure and ground state.", "The gap depends on the magnetic order: on the k-points of the final runs in r²SCAN, an order with opposed spins at +2.2 meV per Cr has a gap about 0.4 eV wider than the given order's.", "Without a U, the gap in r²SCAN of a compound with moments on an open d shell can be several times too narrow."]}, "run_times": {"this_property": ["r²SCAN single point with electric field gradients (14 atoms, 128 k-points, spin-polarised): 53 s on 4 vCPUs (AMD EPYC).", "r²SCAN single point (14 atoms, 128 k-points, spin-polarised): 72 s on 4 vCPUs (AMD EPYC).", "Together these used 8.3 vCPU-minutes."]}}